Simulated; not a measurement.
{"formula": "MoTe2", "space_group": "P-6m2", "property": "Raman spectrum", "method": {"name": "harmonic modes at Γ, from force constants by displacements in r²SCAN+rVV10, and Born charges and Raman tensors by perturbation theory in r²SCAN, with Placzek's formula for a powder's areas at 532 nm and 300 K, off resonance", "program": "The DFT code, with our own scripts for the modes, their symmetries and their areas", "known_error": "In our tests on 40 insulators, half of 110 measured Raman lines were met within 1.4%, and nine in ten within 7%; the line of largest area was the one that is measured strongest in 8 of 10 crystals (whose spectra we took from memory), and no efficiency was set against a measured one."}, "notes": ["Strongest means of largest area. Widths aren't calculated, and a narrow line may stand taller.", "Only a few kinds of bond are examined in naming a mode's motion, so it may also stretch others.", "Polar modes are given at their transverse frequencies, with only the Raman area that is scattered within about 15 cm⁻¹ of those. Their longitudinal and oblique waves scatter at other frequencies, and are left out of the lines, the total and the shares.", "Stability away from Γ wasn't calculated.", "The values leave out spin–orbit coupling.", "The remaining notes are on the crystal's structure and ground state.", "Without spin–orbit coupling, a narrow gap in r²SCAN+rVV10 of a compound of Sb, Te, Hg or Tl can be too wide as well as too narrow.", "With spin–orbit coupling a gap in r²SCAN+rVV10 is usually too narrow, so it needn't be nearer the real one than the gap without."], "caution": "Some of these results are doubtful; see the notes after them.", "values": {"lines_allowed_by_symmetry": 3, "strongest_line_cm-1": 176, "strongest_line_percent_of_area": 96, "strongest_line_efficiency_1e-9_per_cm_per_sr": 3900, "total_efficiency_1e-9_per_cm_per_sr": 4100, "lines": [{"frequency_cm-1": 118, "symmetry": "E″", "area_percent_of_strongest": "<1", "kinetic_energy_and_motion": "Te 100%"}, {"frequency_cm-1": 176, "symmetry": "A1′", "area_percent_of_strongest": 100, "kinetic_energy_and_motion": "Te 100%"}, {"frequency_cm-1": 239, "symmetry": "E′", "area_percent_of_strongest": 4, "kinetic_energy_and_motion": "Mo 73%, Te 27%; stretches Mo–Te"}], "optical_modes_by_where_symmetry_allows_them": {"Raman": "A1′ + E″", "infrared": "A2″", "Raman and infrared": "E′"}, "mean_electronic_permittivity": 13.01}, "measured": ["Measured on MoTe2 (2H, P63/mmc): electronic permittivity 20.3 (in the basal plane, infrared reflectivity).", "Measured on MoTe2 (2H, P63/mmc): electronic permittivity 8.4 (along c, from reflectance at 1.6 um, at liquid-nitrogen temperature)."], "structure": {"cell": {"a": 3.537, "c": 7.83}, "sites": [["Mo", "1a", 0, 0, 0], ["Te", "2h", "1/3", "2/3", 0.2294]], "relaxed_in": "r²SCAN+rVV10", "starting_structure": "a calculated one from the Alexandria database"}, "ground_state": {"method": "r²SCAN+rVV10", "program": "dft", "energy_above_hull_meV_per_atom": 34, "magnetic_order": "none"}, "notes_on_the_results": {"notes": ["In the vibration at 176 cm⁻¹, with the largest move of an atom taken as 0.1 Å, the first-order changes of length include +0.07 Å for Mo–Te (2.72 Å long).", "With a least direct gap of only 1.16 eV in r²SCAN+rVV10, the Raman strengths are rough, and in our test a gap of 1.2 eV gave ZnO the wrong strongest line. They grow fast as a gap narrows, so any error in the gap shows in them, and a laser of 2.33 eV that is near the real gap, or above it, gives other strengths, by resonance.", "The remaining notes are on the crystal's structure and ground state.", "In a separate calculation of its elastic constants at 0 K, a strain lowered the structure's energy, so it came out mechanically unstable. These values are for it undistorted.", "The crystal lies 34 meV per atom above another structure of this formula, a measured one (COD 9009147) in space group P6_3/mmc."]}, "run_times": {"this_property": ["r²SCAN+rVV10 finite-difference Γ-point phonons with their ground state (3 atoms, 324 k-points): 64 s on 4 vCPUs (AMD EPYC).", "r²SCAN DFPT permittivity and Born charges with their ground state (3 atoms, 324 k-points, further k-points of its own for the field's response): 28 s on 4 vCPUs (AMD EPYC).", "r²SCAN DFPT Raman tensors and χ⁽²⁾ with their ground state (3 atoms, 147 k-points, 1,176-point non-uniform k-mesh for the field's response in a reduced basis): 5.4 min on 16 vCPUs (AMD EPYC).", "Together these used 92 vCPU-minutes."]}}